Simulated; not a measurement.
{"what": "The passage of one K atom through monolayer 1H-WS₂ with O in place of one S of the upper face.", "series": ["Metals through monolayer 1H-WS₂ with O in place of one S of the upper face (the metal changes)", "K through openings in monolayer 1H-WS₂ (the opening changes)", "K through sheets with O in place of one chalcogen of the upper face (the sheet changes)"], "method": "Plane-wave PAW DFT in our DFT code, with a smooth cutoff about 540 eV, Gaussian smearing of 0.01 eV, a dipole correction and a search for lower electronic states at each minimum and top. Structures, and every value that names no other method, are from r²SCAN+rVV10 on Γ alone, at its own lattice constant. The values of HSE06+rVV10, rev-vdW-DF2, RPBE are single points at those structures, and not their own minima or saddles. HSE06's rVV10 has our DFT code's own fitted damping. RPBE has no dispersion. Each value under energies includes the change that r²SCAN+rVV10 gave on a Γ-centred 3×3 k-mesh. The periodic cell is neutral, with one guest, and the sheet free-standing, with no substrate, metal film or field. Energies are static, with no zero-point or thermal terms, and with collinear spin and no spin–orbit coupling.", "search": "The learned potential PET-MAD-S 1.6 proposed the structures: it dropped the atom on up to ten spots of each face (or of one, where they're alike) and put it at 16 random places in the sheet, all within 2.4 Å of the defect's middle, and relaxed 11 ways through, of which 3 had their minima relaxed in DFT. The minima and tops given here were then relaxed in r²SCAN+rVV10, with every atom free and the cell fixed, the tops by a climbing elastic band. The atom was also dropped into the widest channel in r²SCAN+rVV10 itself. The path is the lowest over all those hops, which may be joined through copies by symmetry. Hops that looked far lower than the highest weren't climbed. No path was tried on which the atom stays behind in place of one of the sheet's, so a lower route may exist. The landings and the path were chosen on the coarser k-mesh. In choosing the deepest minimum, one more within 0.15 eV of the lowest was also compared on the finer one.", "lab_check": "The barriers are unchecked, as we found no measured one for a metal's passage through a known opening. Against related measurements, mostly on supported sheets or bulk crystals, r²SCAN+rVV10 missed two of our marks. Taking a top under the free atom's energy plus 0.3 eV as passable, it gave 4 of 5 reported outcomes (3 of them inferred with DFT's help), but not the only one that was blocked, Au at bilayer silica. For K on graphene it gave a binding 46% (0.46 eV) stronger, and a height just over 7% lower, than those on graphite, against marks of 25% and 7%. It met our marks on 6 bond lengths in graphene's holes (1.2% off on average; 4 are EXAFS fits of N-doped carbon powders) and on adatoms' sites and magnetism (5 of 6 right, but not Co's site).", "known_errors": "The search can miss a lower path or minimum. A second one, with other random starts and twice the effort, moved 5 of 58 random cases' barriers by over 0.1 eV: one down by 0.4 eV (53%), and four up by 8 to 14%. Another learned potential led DFT to a barrier over 0.1 eV lower in 2 of 27 (by 4 to 5%), and to such a deeper minimum in 1 of 28 (by 7% of its binding). Cells about twice as large moved 10 barriers by 0.05 eV on average (1.5% of their mean, but 45% of the smallest), and their binding energies by up to 7%, though the cases that depend most on the k-mesh weren't among them. In 4 cases VASP, on the same structures, differed by up to 0.02 eV in the barrier (at most 8%) and up to 0.13 eV in the binding energy (29% of that one).", "definitions": "A minimum counts if the guest has pulled none of the sheet's atoms from its place and lies within 3.2 Å of the defect's axis, or else only where no other was found. A landing is the lowest such one that an atom dropped from that side relaxed into, which can lie within the sheet, or at which the proposed paths stopped at over 2.1 Å from the middle on that side, if the way from there has the same top. A barrier is the path's top over that landing, so it leaves out the energy to get away again afterwards. The binding energy is the free atom's and the empty sheet's, less that of the deepest minimum that counts, which needn't lie on the path. A height is over the sheet's middle plane, as that lies about the atom. The solid metal is bcc K.", "empty_sheet": {"cell": "W27S53O1", "unstrained_lattice_constant_A": 3.17, "faces_are_alike": false, "widest_straight_channel_radius_to_the_nuclei_A": 1.78, "cell_moment_muB": {"r²SCAN+rVV10": 0.0, "HSE06+rVV10": 0.0, "rev-vdW-DF2": 0.0, "RPBE": 0.0}, "highest_filled_and_lowest_empty_level_from_the_upper_vacuum_eV": {"r²SCAN+rVV10": [-5.95, -4.04], "HSE06+rVV10": [-6.23, -3.89]}, "about": "This is the lowest form that was found from starts near the plain cut. One whose atoms have hopped to other sites could be lower.", "largest_move_as_the_opening_relaxed_A": 0.17}, "free_atom_moment_muB": {"r²SCAN+rVV10": 1.0, "HSE06+rVV10": 1.0, "rev-vdW-DF2": 1.0, "RPBE": 1.0}, "energies": {"barrier_from_above_eV": {"r²SCAN+rVV10": 11.08, "HSE06+rVV10": 10.81, "rev-vdW-DF2": 10.83, "RPBE": 11.37}, "barrier_from_below_eV": {"r²SCAN+rVV10": 10.62, "HSE06+rVV10": 10.35, "rev-vdW-DF2": 10.38, "RPBE": 11.0}, "binding_energy_eV": {"r²SCAN+rVV10": 1.92, "HSE06+rVV10": 1.83, "rev-vdW-DF2": 1.61, "RPBE": 1.11}, "top_over_the_free_atom_eV": {"r²SCAN+rVV10": 9.16, "HSE06+rVV10": 8.97, "rev-vdW-DF2": 9.22, "RPBE": 10.26}, "deepest_minimum_over_the_solid_metal_eV": {"r²SCAN+rVV10": -1.0}, "top_over_the_solid_metal_eV": {"r²SCAN+rVV10": 10.08}, "deepest_minimum_over_an_adatom_on_the_perfect_sheet_eV": {"r²SCAN+rVV10": -0.44, "HSE06+rVV10": -0.43, "rev-vdW-DF2": -0.43, "RPBE": -0.36}, "top_over_an_adatom_on_the_perfect_sheet_eV": {"r²SCAN+rVV10": 10.64, "HSE06+rVV10": 10.38, "rev-vdW-DF2": 10.4, "RPBE": 11.01}}, "agreement": {"barrier_from_above": "The 4 functionals span 0.56 eV (5% of r²SCAN+rVV10's value), and agree on the sign.", "binding_energy": "The 4 functionals span 0.81 eV (42% of r²SCAN+rVV10's value), and agree on the sign.", "top_over_the_free_atom": "The 4 functionals span 1.29 eV (14% of r²SCAN+rVV10's value), and agree on the sign."}, "rates": {"about": "log₁₀ of the passages a second of an atom at the upper landing, by Arrhenius's law with an assumed, and not calculated, attempt frequency of 10¹³ per second. It leaves out getting away on the far side, and the atom's leaving by easier ways.", "at_100_C": {"r²SCAN+rVV10": -136.6, "HSE06+rVV10": -133.0, "rev-vdW-DF2": -133.3, "RPBE": -140.6, "spread_in_decades": 7.6}, "at_400_C": {"r²SCAN+rVV10": -70.0, "HSE06+rVV10": -67.9, "rev-vdW-DF2": -68.1, "RPBE": -72.1, "spread_in_decades": 4.2}}, "landing_from_above": {"height_A": 3.54, "nearest_neighbours_A": {"O": [2.49], "W": [3.81]}, "guest_hirshfeld_moment_muB": 0.0, "guest_bader_charge_e": 0.92, "largest_move_of_a_sheet_atom_A": 0.03, "cell_moment_muB": {"r²SCAN+rVV10": 1.0, "HSE06+rVV10": 1.0, "rev-vdW-DF2": 1.0, "RPBE": 1.0}, "about_the_moments": "On the finer k-mesh r²SCAN+rVV10 gives the cell 0.56 μB, so these moments, and the splitting of any levels, come partly from the coarser one.", "highest_filled_and_lowest_empty_level_from_the_upper_vacuum_eV": {"r²SCAN+rVV10": [-3.27, -3.21], "HSE06+rVV10": [-3.32, -3.08]}}, "landing_from_below": {"height_A": -4.07, "nearest_neighbours_A": {"S": [3.09, 3.09, 3.15]}, "guest_hirshfeld_moment_muB": 0.0, "guest_bader_charge_e": 0.91, "largest_move_of_a_sheet_atom_A": 0.03, "cell_moment_muB": {"r²SCAN+rVV10": 1.0, "HSE06+rVV10": 1.0, "rev-vdW-DF2": 1.0, "RPBE": 1.0}, "about_the_moments": "On the finer k-mesh r²SCAN+rVV10 gives the cell 0.56 μB, so these moments, and the splitting of any levels, come partly from the coarser one.", "highest_filled_and_lowest_empty_level_from_the_upper_vacuum_eV": {"r²SCAN+rVV10": [-4.13, -4.07], "HSE06+rVV10": [-4.18, -3.94]}}, "top_of_the_path": {"height_A": -0.26, "nearest_neighbours_A": {"O": [2.21], "W": [2.29, 2.87, 2.91, 3.33, 3.37], "S": [2.56, 2.84, 2.85, 3.1, 3.11]}, "guest_hirshfeld_moment_muB": 0.04, "guest_bader_charge_e": 0.61, "sheet_bonds_opened": ["O–W from 2.06 to 4.18 Å", "S–W from 2.41 to 4.65 Å"], "sheet_bonds_made": ["S–W from 4.07 to 2.49 Å", "S–W from 4.02 to 2.48 Å"], "largest_move_of_a_sheet_atom_A": 1.69, "cell_moment_muB": {"r²SCAN+rVV10": 1.0, "HSE06+rVV10": 1.0, "rev-vdW-DF2": 1.0, "RPBE": 1.0}, "highest_filled_and_lowest_empty_level_from_the_upper_vacuum_eV": {"r²SCAN+rVV10": [-5.23, -4.87], "HSE06+rVV10": [-5.46, -4.7]}, "energy_of_bending_the_sheet_alone_eV": 8.43}, "path": {"about": "From above to below, in r²SCAN+rVV10, without the finer mesh. Energies count from the landing from above, and the images' include the smearing's entropy.", "steps": [{"minimum_eV": 0.0, "height_A": 3.54, "nearest_neighbours_A": {"O": [2.49], "W": [3.81]}}, {"hop": "climbed", "top_eV": 11.15, "images_height_A": [3.54, 3.32, 2.74, 1.1, -0.26, -1.85, -3.73, -3.97, -4.05], "images_eV": [0.0, 1.01, 5.8, 10.07, 11.15, 9.76, 5.55, 0.49, 0.45], "images_cell_moment_muB": [1.0, 1.0, 1.0, 1.0, 1.0, 1.0, 1.0, 1.0, 1.0]}, {"minimum_eV": 0.45, "height_A": -4.05, "nearest_neighbours_A": {"S": [3.11, 3.11, 3.11]}}, {"hop": "not climbed, as it looked far lower than the highest"}, {"minimum_eV": 0.46, "height_A": -4.07, "nearest_neighbours_A": {"S": [3.09, 3.09, 3.15]}}], "crosses_this_far_from_the_axis_A": 1.2, "higher_paths_tops_eV": [12.07, 12.7]}, "structures": {"about": "Cartesian positions in Å, from r²SCAN+rVV10, of the guest and of 24 of the sheet's atoms about its way.", "cell": [[14.265, 8.236, 0.0], [-14.265, 8.236, 0.0], [0.0, 0.0, 17.0]], "empty": ["W 3.15 -1.82 -0.02", "W 1.52 0.88 -0.08", "S 3.10 0.01 1.53", "S 3.17 0.01 -1.59", "S -4.74 2.74 1.57", "S -4.76 2.75 -1.55", "W -1.52 0.88 -0.08", "O 0.00 0.00 1.01", "S 0.00 0.00 -1.73", "W -3.16 3.64 0.00", "S -1.55 2.68 1.53", "S -1.60 2.74 -1.59", "W 0.00 3.64 -0.02", "S 1.55 2.68 1.53", "S 1.60 2.74 -1.59", "W -3.15 -1.82 -0.02", "S -1.54 -2.68 1.53", "S -1.57 -2.75 -1.59", "W 0.00 -1.76 -0.08", "S 1.54 -2.68 1.53", "S 1.57 -2.75 -1.59", "W -4.74 0.92 0.00", "S -3.10 0.01 1.53", "S -3.17 0.01 -1.59"], "landing_from_above": ["K -0.34 0.17 3.45", "W 3.16 -1.82 -0.03", "W 1.54 0.89 -0.10", "S 3.09 0.00 1.52", "S 3.18 0.01 -1.60", "S -4.75 2.74 1.57", "S -4.76 2.75 -1.55", "W -1.53 0.88 -0.10", "O 0.01 0.00 0.99", "S 0.00 0.00 -1.74", "W -3.17 3.65 0.01", "S -1.55 2.68 1.52", "S -1.60 2.75 -1.59", "W 0.01 3.64 -0.03", "S 1.55 2.67 1.53", "S 1.60 2.75 -1.60", "W -3.15 -1.83 -0.03", "S -1.54 -2.68 1.53", "S -1.58 -2.76 -1.59", "W 0.00 -1.77 -0.10", "S 1.54 -2.68 1.52", "S 1.58 -2.76 -1.60", "W -4.74 0.92 0.01", "S -3.10 0.00 1.52", "S -3.18 0.01 -1.59"], "landing_from_below": ["K -1.78 -1.02 -4.11", "W 3.16 -1.82 -0.03", "W 1.54 0.89 -0.08", "S 3.10 0.01 1.53", "S 3.18 0.02 -1.59", "S -4.75 2.74 1.57", "S -4.77 2.76 -1.55", "W -1.52 0.89 -0.08", "O 0.01 0.00 0.98", "S 0.01 0.01 -1.73", "W -3.17 3.65 0.00", "S -1.55 2.68 1.53", "S -1.60 2.75 -1.59", "W 0.01 3.64 -0.03", "S 1.56 2.68 1.53", "S 1.60 2.75 -1.59", "W -3.16 -1.82 -0.02", "S -1.54 -2.69 1.53", "S -1.57 -2.77 -1.57", "W 0.01 -1.76 -0.08", "S 1.54 -2.68 1.53", "S 1.58 -2.76 -1.59", "W -4.75 0.93 0.01", "S -3.10 0.01 1.52", "S -3.19 0.02 -1.57"], "top_of_the_path": ["K -1.05 0.56 -0.35", "W 3.34 -1.93 -0.07", "W 1.85 0.73 -0.19", "S 3.29 -0.10 1.51", "S 3.47 -0.11 -1.68", "S -4.68 2.70 1.54", "S -4.71 2.72 -1.47", "W -2.99 1.71 0.00", "O 0.55 -0.33 0.90", "S 0.64 -0.37 -2.03", "W -3.17 4.16 0.03", "S -1.63 2.95 1.55", "S -1.70 3.05 -1.59", "W 0.01 3.74 -0.03", "S 1.52 2.54 1.44", "S 1.57 2.68 -1.61", "W -3.29 -1.89 -0.02", "S -1.44 -2.55 1.43", "S -1.53 -2.65 -1.59", "W 0.36 -1.94 -0.19", "S 1.75 -2.80 1.52", "S 1.85 -2.96 -1.68", "W -5.21 0.67 0.04", "S -3.40 -0.07 1.56", "S -3.53 -0.07 -1.59"]}, "run_times": ["relaxation with r²SCAN+rVV10 in our DFT code (3 atoms): 5 s on 8 vCPUs (AMD EPYC).", "starting structures, relaxed by the learned potential PET-MAD-S 1.6 (81 atoms): 51 s on 4 vCPUs (AMD EPYC).", "r²SCAN+rVV10 relaxations in our DFT code, with searches for lower electronic states, 14 runs (81 to 82 atoms): 87 to 1,849 s each on 16 vCPUs (AMD EPYC, AMD EPYC 9755, Intel Xeon).", "a search for resting places and paths, by the learned potential PET-MAD-S 1.6 (82 atoms): 1,479 s on 8 vCPUs (AMD EPYC).", "r²SCAN+rVV10 climbing elastic band in our DFT code, with a search for lower electronic states at its top, 3 runs (82 atoms): 1,846 to 2,661 s each on 16 vCPUs (AMD EPYC, Intel Xeon).", "single points in our DFT code, with searches for lower electronic states, by r²SCAN+rVV10, rev-vdW-DF2, RPBE, 6 runs (1 to 82 atoms): 37 to 2,519 s each on 16 vCPUs (AMD EPYC, Intel Xeon, Intel Xeon 6975P-C).", "HSE06+rVV10 single point in our DFT code, started from r²SCAN+rVV10's, with searches for lower electronic states, 3 runs (82 atoms): 67 to 165 s each on one H100.", "single points in our DFT code, with searches for lower electronic states, by r²SCAN+rVV10 (81 atoms): 250 s on 16 vCPUs (AMD EPYC).", "HSE06+rVV10 single point in our DFT code, started from r²SCAN+rVV10's, with searches for lower electronic states, 2 runs (1 to 81 atoms): 16 to 33 s each on one H200.", "r²SCAN+rVV10 relaxation of the solid metal in our DFT code (1 atoms): 11 s on 8 vCPUs (AMD EPYC)."]}